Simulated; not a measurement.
{"formula": "SiC", "space_group": "F-43m", "property": "point defect", "of": {"defect": "In on Si's site"}, "method": {"name": "r²SCAN supercell at one k-point, searched from several starting structures in PBEsol, corrected for its size, and set against HSE06's band edges, with the energies of the states that are stable or nearly so from a larger supercell of 144 atoms", "program": "VASP 6.6.1, with our DFT code for the band edges and the permittivity, and pydefect 0.10.1 for the correction", "known_error": "Twenty-four acceptors' levels were 0.26 eV from measured ones on average, and mostly too deep, and localised holes were up to 0.8 eV too deep; formation energies were 0.5 eV off for Schottky and Frenkel pairs, nearly all in halides, and a like calculation of neutral oxygen vacancies was 0.8 eV off; those tests had no larger supercell, with which 21 acceptors' error fell from 0.22 to 0.16 eV."}, "notes": ["Charges from +1 to −1 were calculated, in a supercell of 72 atoms whose images lie 9.7 Å apart. There, at one mean-value k-point, away from Γ, VASP relaxed nine defect structures with PBEsol, and then, with r²SCAN, the best at each charge that the defect held. A relaxation stops, often at its first step in the second functional, once it is predicted to gain under 4 meV more in the first or 8 meV in the second, and that gain is counted. One that runs out of steps may have up to 50 meV left. The size correction (after Kumagai and Oba) uses a static permittivity of 9.8.", "The remaining notes are on the crystal's structure and ground state.", "The gap in r²SCAN is typically 20 to 30% too narrow, by our tests."], "caution": "Some of these results are doubtful; see the notes after them.", "values": {"host_band_gap_eV": 2.23, "stable_charges": [0, -1], "further_charges_may_be_stable": true, "transition_levels": [{"charges": "0/-1", "above_valence_band_eV": 0.59, "below_conduction_band_eV": 1.64}], "formation_energy_with_fermi_level_at_valence_band_top_eV": {"0": 4.23, "-1": 4.83}, "formation_energy_with_fermi_level_in_mid_gap_eV": 3.71, "growth_for_these_energies": {"favours_the_defect": "most", "chemical_potentials_from_elements_at_0_K_eV": {"In": 0.0, "Si": -0.6}, "in_equilibrium_with": ["elemental C", "elemental In"]}, "unpaired_electrons": {"0": 1, "-1": 0}}, "structure": {"cell": {"a": 4.356}, "sites": [["Si", "4a", 0, 0, 0], ["C", "4c", 0.25, 0.25, 0.25]], "relaxed_in": "r²SCAN", "starting_structure": "a measured one from the Crystallography Open Database"}, "ground_state": {"method": "r²SCAN", "program": "our DFT code", "energy_above_hull_meV_per_atom": 0, "magnetic_order": "none"}, "notes_on_the_results": {"notes": ["Aligned by the mean electrostatic potential, HSE06's valence-band top lies 0.50 eV below r²SCAN's, and its conduction-band bottom 0.01 eV above r²SCAN's, whose gap is 1.72 eV with the supercell's settings. Unless it is said below, a deep level stays put while those edges move, so its depth changes by that edge's shift.", "With r²SCAN, VASP also relaxed the states that are stable or nearly so in a larger supercell, of 144 atoms whose images lie 12.7 Å apart, and corrected them likewise. That changed their energies by +0.05 eV at 0, −0.09 eV at 0 with the hole trapped and −0.03 eV at −1. The results include those changes, while the structures, the relaxation that follows a capture and any other state's energy are the first cell's. Counting from the valence-band top, the first cell alone gave (0/−1) at 0.54 eV.", "At the level (0/−1) the hole is localised on and around one C (one with 1 In and 3 Si neighbours), though it is at the point of spreading. Its energy is taken from the orbital that it empties, in the distorted cell with that orbital filled, since r²SCAN would spread it out, and moves with the valence-band top from r²SCAN to HSE06. It isn't known whether the defect can turn positive, since no starting structure put a second hole into the first one's distortion.", "At a charge of −1, it has 4 C at 2.11 Å, where Si had 4 C at 1.89 Å. At a charge of 0 the defect has the localised hole. 30% of its orbital is on one C, with 16% on one In nearby. The C's 3 bonds to Si, of 1.83 Å, lengthen by 0.07 Å, and its bond to In, of 2.11 Å, lengthens by 0.14 Å.", "The following capture's numbers are only for information, and aren't settled, since the carrier is loosely trapped, and in GaN such a one's emission came out 0.8 eV too low. At a charge of 0 the defect can capture an electron from the conduction-band bottom, which frees 1.64 eV. The atoms then move, by 1.3 amu^½ Å in mass-weighted distance, and give 0.54 eV to phonons, so the emission peaks at 1.09 eV. Of that relaxation, 0.11 eV is the correction for the cell's size, mostly for the ions' polarisation beyond it. The motion and its forces are only those within the cell. By the forces that set off that motion, the phonons' mean energy is 72 meV, and so the Huang–Rhys factor is 7.5. That makes the band 0.47 eV wide at half its height in the cold, and 0.50 eV at 300 K. The two states' parabolas cross 0.55 eV up, which is the classical barrier to capture without light. Any error in HSE06's gap passes into these energies.", "In GaN, two holes that spread as far over their neighbours as this one still came out about 0.2 eV too deep in the larger supercell. Only the nearest neighbours are listed, so longer bonds may be left out.", "The functionals r²SCAN and HSE06 agree that this defect can turn negative (an acceptor level), and that it is stable at a charge of 0 and −1. A level counts here however deep it is, and needn't dope the crystal. Further charges may be stable in each. The defect has no settled list of charges in DD-RSH-CAM. The one level that can be compared is (0/−1): r²SCAN and HSE06 put it 26% and 28% of the way up their gaps, and differ by 2% of the gap. Levels that aren't settled in DD-RSH-CAM are left out of this comparison, and the functionals may differ more on those. These results aren't independent: each hybrid starts from r²SCAN's structures and spins and tries no other charge, and r²SCAN takes HSE06's band edges.", "Across a series of dopants on Si's site in this crystal, r²SCAN, HSE06 and DD-RSH-CAM mostly agree on the trend of the levels that all three give as values. Among 16 dopants, 63 pairs of those levels have the same charges and lie at least 5% of the gap apart in some functional, and all three put 58 of these pairs in the same order. That leaves out any level that one of them doesn't settle, on which they may agree less. On whether a dopant can turn positive, negative, both or neither anywhere in the gap, they agree for 14 of the 20 whose stable charges all three give."]}, "run_times": {"this_property": ["Our DFT code, r²SCAN single point (2 atoms, 432 k-points): 3 s on 4 vCPUs (AMD EPYC).", "Our DFT code, HSE06 single point with band energies (2 atoms, 432 k-points, bands at 1 k-point): 4 s on 16 vCPUs (AMD EPYC).", "Our DFT code, r²SCAN single point with band energies (2 atoms, 10×10×10 k-mesh, bands at 4 k-points): 3 s on 4 vCPUs (AMD EPYC).", "Our DFT code, r²SCAN DFPT Γ-point phonons, permittivity and Born charges with their ground state (2 atoms, 432 k-points, further k-points of its own for the field's response): 5 s on 4 vCPUs (AMD EPYC).", "pydefect, finite-size charge corrections, 15 runs: 1 to 3 s each on 4 vCPUs, summing to 33 s.", "Its runs, timed or not, include those on the perfect crystal, and any on an element, but not those behind its hull of competing phases."]}}